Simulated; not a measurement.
{"formula": "C13H14O4", "space_group": "P-1", "property": "band gap", "method": {"name": "HSE06, without phonons or spin–orbit coupling, but for the values that name the coupling", "program": "dft", "known_error": "In our tests on crystals of molecules or rare-gas atoms, HSE06's gap was 2 to 4.6 eV narrower than our G₀W₀'s and 3.8 narrower than one measured band gap, though 0.3 above one edge of absorption."}, "notes": ["HSE06's band edges were sought on its k-mesh, at points where the ground state's bands lie at or near their edges, and where its own levels pointed to a narrower gap. So a place that symmetry doesn't fix is usually taken from those bands, and is only rough.", "Coordinates of k are in the reciprocal axes of the conventional cell."], "values": {"band_gap_eV": 5.89, "gap_type": "indirect", "valence_top_at": "zone-boundary point k = (0.5, 0.5, 0.5)", "conduction_bottom_at": "zone-boundary point k = (0.5, 0, 0)", "least_direct_gap_eV": 5.93, "least_direct_gap_at": "near k = (0.33, 0.5, 0)", "band_gap_with_spin_orbit_eV": 5.89}, "structure": {"cell": {"a": 7.075, "b": 7.94, "c": 10.933, "alpha": 87.85, "beta": 79.92, "gamma": 74.83}, "sites": [["C", "2i", 0.0038, 0.3317, 0.1515], ["C", "2i", 0.0262, 0.1767, 0.8396], ["C", "2i", 0.0574, 0.9507, 0.6719], ["C", "2i", 0.1005, 0.6476, 0.5867], ["C", "2i", 0.1547, 0.0167, 0.7669], ["C", "2i", 0.159, 0.3637, 0.1089], ["C", "2i", 0.183, 0.711, 0.7959], ["C", "2i", 0.1845, 0.7634, 0.6555], ["C", "2i", 0.3504, 0.568, 0.818], ["C", "2i", 0.3555, 0.0436, 0.7057], ["C", "2i", 0.3949, 0.7615, 0.5865], ["C", "2i", 0.4853, 0.4458, 0.8348], ["C", "2i", 0.4954, 0.871, 0.6534], ["H", "2i", 0.0104, 0.2874, 0.776], ["H", "2i", 0.0648, 0.0245, 0.586], ["H", "2i", 0.1024, 0.2057, 0.912], ["H", "2i", 0.0973, 0.0445, 0.29], ["H", "2i", 0.1205, 0.4105, 0.5463], ["H", "2i", 0.1695, 0.8682, 0.0211], ["H", "2i", 0.2948, 0.3938, 0.0688], ["H", "2i", 0.3295, 0.1407, 0.6327], ["H", "2i", 0.378, 0.8121, 0.4933], ["H", "2i", 0.3764, 0.106, 0.4099], ["H", "2i", 0.4217, 0.0978, 0.7731], ["H", "2i", 0.3925, 0.661, 0.1477], ["H", "2i", 0.4449, 0.2053, 0.2703], ["H", "2i", 0.4866, 0.6273, 0.5753], ["O", "2i", 0.0306, 0.2922, 0.4756], ["O", "2i", 0.1657, 0.8409, 0.1089], ["O", "2i", 0.1903, 0.8704, 0.8537], ["O", "2i", 0.1837, 0.4809, 0.5951]], "relaxed_in": "r²SCAN+rVV10", "starting_structure": "a measured one from the Crystallography Open Database"}, "ground_state": {"method": "r²SCAN+rVV10", "program": "dft", "energy_above_hull_meV_per_atom": 315, "band_gap_eV": 4.68, "magnetic_order": "none"}, "notes_on_the_results": {"notes": ["Spin–orbit coupling doesn't change the gap in r²SCAN on this structure, and so is taken not to change HSE06's."]}, "run_times": {"this_property": ["HSE06 single point with band energies (62 atoms, 12 k-points, bands at 7 k-points): 38 s on 16 vCPUs (Intel Xeon).", "r²SCAN single point, 2 runs (62 atoms): 10 s (18 k-points) and 10 s (72 k-points) on 16 vCPUs.", "r²SCAN single point with band energies, 2 runs (62 atoms, 18 k-points): 23 s (bands at 47 k-points) and 25 s (bands at 53 k-points) on 16 vCPUs (Intel Xeon).", "r²SCAN+SOC single point with band energies (62 atoms, 18 k-points, with a search for the band edges over many further k-points): 15 s on 16 vCPUs (AMD EPYC).", "Together these used 32 vCPU-minutes.", "Of these, the runs added for a study of the band edges with spin–orbit coupling (methods run: r²SCAN, r²SCAN+SOC) used 22 vCPU-minutes.", "A calculation may also rest on runs that weren't added for it."]}}